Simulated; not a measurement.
{"what": "The passage of one Hf atom through monolayer 1H-MoS₂ with two neighbouring empty S columns.", "series": ["Metals through monolayer 1H-MoS₂ with two neighbouring empty S columns (the metal changes)", "Hf through openings in monolayer 1H-MoS₂ (the opening changes)"], "method": "Plane-wave PAW DFT in our DFT code, with a smooth cutoff about 450 eV, Gaussian smearing of 0.01 eV, a dipole correction and a search for lower electronic states at each minimum and top. Structures, and every value that names no other method, are from r²SCAN+rVV10 on Γ alone, at its own lattice constant. The values of HSE06+rVV10, rev-vdW-DF2, RPBE are single points at those structures, and not their own minima or saddles. HSE06's rVV10 has our DFT code's own fitted damping. RPBE has no dispersion. Each value under energies includes the change that r²SCAN+rVV10 gave on a Γ-centred 3×3 k-mesh. The periodic cell is neutral, with one guest, and the sheet free-standing, with no substrate, metal film or field. Energies are static, with no zero-point or thermal terms, and with collinear spin and no spin–orbit coupling.", "search": "The learned potential PET-MAD-S 1.6 proposed the structures: it dropped the atom on up to ten spots of each face (or of one, where they're alike) and put it at 16 random places in the sheet, all within 3.0 Å of the defect's middle, and relaxed 14 ways through, of which 2 had their minima relaxed in DFT. The minima and tops given here were then relaxed in r²SCAN+rVV10, with every atom free and the cell fixed, the tops by a climbing elastic band. The atom was also dropped into the widest channel in r²SCAN+rVV10 itself. The path is the lowest over all those hops, which may be joined through copies by symmetry. Hops that looked far lower than the highest weren't climbed. No path was tried on which the atom stays behind in place of one of the sheet's, so a lower route may exist. The landings and the path were chosen on the coarser k-mesh. In choosing the deepest minimum, one more within 0.15 eV of the lowest was also compared on the finer one.", "lab_check": "The barriers are unchecked, as we found no measured one for a metal's passage through a known opening. Against related measurements, mostly on supported sheets or bulk crystals, r²SCAN+rVV10 missed two of our marks. Taking a top under the free atom's energy plus 0.3 eV as passable, it gave 4 of 5 reported outcomes (3 of them inferred with DFT's help), but not the only one that was blocked, Au at bilayer silica. For K on graphene it gave a binding 46% (0.46 eV) stronger, and a height just over 7% lower, than those on graphite, against marks of 25% and 7%. It met our marks on 6 bond lengths in graphene's holes (1.2% off on average; 4 are EXAFS fits of N-doped carbon powders) and on adatoms' sites and magnetism (5 of 6 right, but not Co's site).", "known_errors": "The search can miss a lower path or minimum. A second one, with other random starts and twice the effort, moved 5 of 58 random cases' barriers by over 0.1 eV: one down by 0.4 eV (53%), and four up by 8 to 14%. Another learned potential led DFT to a barrier over 0.1 eV lower in 2 of 27 (by 4 to 5%), and to such a deeper minimum in 1 of 28 (by 7% of its binding). Cells about twice as large moved 10 barriers by 0.05 eV on average (1.5% of their mean, but 45% of the smallest), and their binding energies by up to 7%, though the cases that depend most on the k-mesh weren't among them. In 4 cases VASP, on the same structures, differed by up to 0.02 eV in the barrier (at most 8%) and up to 0.13 eV in the binding energy (29% of that one).", "definitions": "A minimum counts if the guest has pulled none of the sheet's atoms from its place and lies within 3.8 Å of the defect's axis, or else only where no other was found. A landing is the lowest such one that an atom dropped from that side relaxed into, which can lie within the sheet, or at which the proposed paths stopped at over 2.1 Å from the middle on that side, if the way from there has the same top. A barrier is the path's top over that landing, so it leaves out the energy to get away again afterwards. The binding energy is the free atom's and the empty sheet's, less that of the deepest minimum that counts, which needn't lie on the path. A height is over the sheet's middle plane, as that lies about the atom. The solid metal is hcp Hf.", "empty_sheet": {"cell": "Mo27S50", "unstrained_lattice_constant_A": 3.172, "faces_are_alike": true, "widest_straight_channel_radius_to_the_nuclei_A": 1.66, "cell_moment_muB": {"r²SCAN+rVV10": 0.0, "HSE06+rVV10": 0.0, "rev-vdW-DF2": 0.0, "RPBE": 0.0}, "highest_filled_and_lowest_empty_level_from_the_upper_vacuum_eV": {"r²SCAN+rVV10": [-6.01, -5.29], "HSE06+rVV10": [-6.29, -5.13]}, "about": "This is the lowest form that was found from starts near the plain cut. One whose atoms have hopped to other sites could be lower.", "largest_move_as_the_opening_relaxed_A": 0.32}, "free_atom_moment_muB": {"r²SCAN+rVV10": 2.0, "HSE06+rVV10": 2.0, "rev-vdW-DF2": 2.0, "RPBE": 2.0}, "outcome": "A trap lies on the path, out of which the atom has to climb about 2.7 eV in r²SCAN+rVV10, more than the barrier from above. In r²SCAN+rVV10 the opening holds the atom 4.2 eV more tightly than the perfect sheet does, so getting away costs more than passing.", "energies": {"barrier_from_above_eV": {"r²SCAN+rVV10": 2.24, "HSE06+rVV10": 2.08, "rev-vdW-DF2": 2.43, "RPBE": 2.54}, "binding_energy_eV": {"r²SCAN+rVV10": 7.02, "HSE06+rVV10": 7.42, "rev-vdW-DF2": 6.76, "RPBE": 5.88}, "top_over_the_free_atom_eV": {"r²SCAN+rVV10": -4.78, "HSE06+rVV10": -5.34, "rev-vdW-DF2": -4.33, "RPBE": -3.34}, "deepest_minimum_over_the_solid_metal_eV": {"r²SCAN+rVV10": -0.34}, "top_over_the_solid_metal_eV": {"r²SCAN+rVV10": 1.9}, "deepest_minimum_over_an_adatom_on_the_perfect_sheet_eV": {"r²SCAN+rVV10": -4.23, "HSE06+rVV10": -4.79, "rev-vdW-DF2": -4.15, "RPBE": -3.95}, "top_over_an_adatom_on_the_perfect_sheet_eV": {"r²SCAN+rVV10": -1.99, "HSE06+rVV10": -2.71, "rev-vdW-DF2": -1.72, "RPBE": -1.4}}, "agreement": {"barrier_from_above": "The 4 functionals span 0.46 eV (21% of r²SCAN+rVV10's value), and agree on the sign.", "binding_energy": "The 4 functionals span 1.54 eV (22% of r²SCAN+rVV10's value), and agree on the sign.", "top_over_the_free_atom": "The 4 functionals span 2.00 eV (42% of r²SCAN+rVV10's value), and agree on the sign."}, "landing_from_above": {"height_A": 1.84, "nearest_neighbours_A": {"S": [2.59, 2.72], "Mo": [2.61, 2.66, 2.75]}, "guest_hirshfeld_moment_muB": 0.0, "guest_bader_charge_e": 1.33, "largest_move_of_a_sheet_atom_A": 0.3, "cell_moment_muB": {"r²SCAN+rVV10": 0.0, "HSE06+rVV10": 0.0, "rev-vdW-DF2": 0.0, "RPBE": 0.0}, "highest_filled_and_lowest_empty_level_from_the_upper_vacuum_eV": {"r²SCAN+rVV10": [-5.52, -4.67], "HSE06+rVV10": [-5.75, -4.52]}}, "top_of_the_path": {"height_A": 0.42, "nearest_neighbours_A": {"Mo": [2.44, 2.49, 2.96, 2.98], "S": [2.57, 2.59, 2.72, 2.85, 3.0]}, "guest_hirshfeld_moment_muB": 0.15, "guest_bader_charge_e": 1.54, "sheet_bonds_opened": ["Mo–S from 2.53 to 4.75 Å", "Mo–S from 2.53 to 4.23 Å"], "sheet_bonds_made": ["Mo–S from 3.59 to 2.47 Å", "Mo–S from 3.59 to 2.48 Å"], "largest_move_of_a_sheet_atom_A": 1.61, "cell_moment_muB": {"r²SCAN+rVV10": 0.0, "HSE06+rVV10": 0.0, "rev-vdW-DF2": 0.0, "RPBE": 0.0}, "highest_filled_and_lowest_empty_level_from_the_upper_vacuum_eV": {"r²SCAN+rVV10": [-5.47, -5.13], "HSE06+rVV10": [-5.79, -5.04]}, "energy_of_bending_the_sheet_alone_eV": 2.78}, "lower_minimum_with_an_atom_of_the_sheet_out_of_its_place": {"under_the_deepest_that_counts_eV": 0.51, "height_A": 1.91, "from_the_axis_A": 2.71, "nearest_neighbours_A": {"Mo": [2.65, 2.72, 2.73], "S": [2.82, 2.84, 2.93]}, "sheet_bonds_opened": ["Mo–S from 2.38 to 3.65 Å", "Mo–S from 2.53 to 4.93 Å"], "sheet_bonds_made": ["Mo–S from 3.59 to 2.36 Å", "Mo–S from 4.73 to 2.51 Å"]}, "path": {"about": "From above to below, in r²SCAN+rVV10, without the finer mesh. Energies count from the landing from above, and the images' include the smearing's entropy.", "steps": [{"minimum_eV": 0.0, "height_A": 1.84, "nearest_neighbours_A": {"S": [2.59, 2.72], "Mo": [2.61, 2.66, 2.75]}}, {"hop": "not climbed, as it looked far lower than the highest"}, {"minimum_eV": 0.22, "height_A": 1.94, "nearest_neighbours_A": {"S": [2.4, 2.51, 2.58], "Mo": [2.62, 2.77, 3.11, 3.44]}}, {"hop": "not climbed, as it looked far lower than the highest"}, {"minimum_eV": 0.26, "height_A": 1.94, "nearest_neighbours_A": {"Mo": [2.52, 2.62, 2.89], "S": [2.65, 2.72]}}, {"hop": "not climbed, as it looked far lower than the highest"}, {"minimum_eV": -0.51, "height_A": 1.91, "nearest_neighbours_A": {"Mo": [2.65, 2.72, 2.73], "S": [2.82, 2.84, 2.93]}}, {"hop": "not climbed, as it looked far lower than the highest"}, {"minimum_eV": 0.22, "height_A": 1.89, "nearest_neighbours_A": {"S": [2.48, 2.48, 2.62], "Mo": [2.63, 2.66, 3.44]}}, {"hop": "climbed", "top_eV": 2.23, "images_height_A": [1.89, 1.88, 1.74, 1.07, 0.42, -0.04, -0.61, -1.42, -1.87], "images_eV": [0.22, 0.36, 0.43, 1.65, 2.23, 2.18, 2.2, 0.91, 0.32], "images_cell_moment_muB": [0.0, 0.0, 0.0, 0.0, 0.0, 0.0, 0.0, 0.0, 0.0]}, {"minimum_eV": 0.32, "height_A": -1.87, "nearest_neighbours_A": {"S": [2.44, 2.46, 2.58], "Mo": [2.65, 2.8, 3.38]}}, {"hop": "not climbed, as it looked far lower than the highest"}, {"minimum_eV": 0.22, "height_A": -1.89, "nearest_neighbours_A": {"S": [2.48, 2.48, 2.62], "Mo": [2.63, 2.66, 3.44]}}, {"hop": "not climbed, as it looked far lower than the highest"}, {"minimum_eV": -0.51, "height_A": -1.91, "nearest_neighbours_A": {"Mo": [2.65, 2.72, 2.73], "S": [2.82, 2.84, 2.93]}}, {"hop": "not climbed, as it looked far lower than the highest"}, {"minimum_eV": 0.26, "height_A": -1.94, "nearest_neighbours_A": {"Mo": [2.52, 2.62, 2.89], "S": [2.65, 2.72]}}, {"hop": "not climbed, as it looked far lower than the highest"}, {"minimum_eV": 0.22, "height_A": -1.94, "nearest_neighbours_A": {"S": [2.4, 2.51, 2.58], "Mo": [2.62, 2.77, 3.11, 3.44]}}, {"hop": "not climbed, as it looked far lower than the highest"}, {"minimum_eV": 0.0, "height_A": -1.84, "nearest_neighbours_A": {"S": [2.59, 2.72], "Mo": [2.61, 2.66, 2.75]}}], "crosses_this_far_from_the_axis_A": 3.0, "higher_paths_tops_eV": [2.27]}, "structures": {"about": "Cartesian positions in Å, from r²SCAN+rVV10, of the guest and of 24 of the sheet's atoms about its way.", "cell": [[14.276, 8.242, 0.0], [-14.276, 8.242, 0.0], [0.0, 0.0, 17.0]], "empty": ["Mo 2.15 -0.56 0.00", "S 3.81 -1.35 1.55", "S 3.81 -1.35 -1.55", "S -3.83 1.38 -1.55", "Mo 5.48 -0.45 0.00", "Mo -0.66 -0.38 0.00", "Mo -2.22 2.19 0.00", "S -2.34 4.01 1.55", "S -2.34 4.01 -1.55", "Mo 0.59 2.14 0.00", "S 2.14 1.23 1.56", "S 2.14 1.23 -1.56", "Mo -0.80 4.97 0.00", "S 0.73 3.98 1.55", "S 0.73 3.98 -1.55", "Mo 3.86 2.23 0.00", "S 5.49 1.37 1.55", "S 5.49 1.37 -1.55", "Mo 2.35 4.97 0.00", "S 3.93 4.07 1.54", "S 3.93 4.07 -1.55", "Mo 0.79 -3.02 0.00", "S -2.11 -1.22 1.58", "S -2.11 -1.22 -1.58"], "landing_from_above": ["Hf -1.10 1.12 1.79", "Mo 2.19 -0.55 0.03", "S 3.84 -1.36 1.58", "S 3.83 -1.35 -1.52", "S -3.95 1.34 -1.62", "Mo 5.50 -0.46 0.03", "Mo -0.55 -0.63 -0.13", "Mo -2.38 2.31 -0.15", "S -2.36 4.05 1.49", "S -2.34 4.17 -1.65", "Mo 0.68 2.17 -0.02", "S 2.17 1.25 1.60", "S 2.22 1.21 -1.55", "Mo -0.80 5.01 -0.03", "S 0.71 3.99 1.55", "S 0.75 4.03 -1.56", "Mo 3.89 2.23 0.03", "S 5.50 1.37 1.57", "S 5.50 1.36 -1.52", "Mo 2.35 4.98 0.01", "S 3.92 4.08 1.57", "S 3.94 4.07 -1.52", "Mo 0.80 -3.04 -0.03", "S -2.07 -1.26 1.58", "S -2.22 -1.30 -1.62"], "top_of_the_path": ["Hf 2.18 2.10 0.45", "Mo 2.08 -0.86 0.12", "S 3.87 -1.31 1.60", "S 3.76 -1.31 -1.53", "S -3.92 1.41 -1.59", "Mo 5.48 -0.38 -0.06", "Mo -0.48 -0.80 0.09", "Mo -2.53 2.47 0.02", "S -2.43 4.22 1.62", "S -2.39 4.21 -1.59", "Mo -0.29 2.11 0.14", "S 0.76 0.45 1.82", "S 0.90 0.60 -1.42", "Mo -0.80 5.01 0.04", "S 0.77 3.92 1.63", "S 0.78 3.77 -1.38", "Mo 4.46 2.56 -0.27", "S 5.67 1.45 1.46", "S 5.76 1.32 -1.75", "Mo 2.46 5.00 -0.01", "S 4.09 4.15 1.51", "S 4.08 4.35 -1.72", "Mo 0.83 -3.20 0.04", "S -2.19 -1.33 1.62", "S -2.12 -1.29 -1.54"]}, "run_times": ["relaxation with r²SCAN+rVV10 in our DFT code (3 atoms): 6 s on 8 vCPUs (AMD EPYC).", "starting structures, relaxed by the learned potential PET-MAD-S 1.6 (77 atoms): 58 s on 4 vCPUs (AMD EPYC).", "r²SCAN+rVV10 relaxations in our DFT code, with searches for lower electronic states, 29 runs (77 to 78 atoms): 103 to 600 s each on 16 vCPUs (AMD EPYC, Intel Xeon).", "a search for resting places and paths, by the learned potential PET-MAD-S 1.6 (78 atoms): 1,547 s on 8 vCPUs (AMD EPYC).", "r²SCAN+rVV10 climbing elastic band in our DFT code, with a search for lower electronic states at its top, 3 runs (78 atoms): 597 to 1,633 s each on 16 vCPUs (AMD EPYC).", "single points in our DFT code, with searches for lower electronic states, by r²SCAN+rVV10, rev-vdW-DF2, RPBE, 5 runs (1 to 78 atoms): 75 to 2,021 s each on 16 vCPUs (AMD EPYC, AMD EPYC 9755, Intel Xeon).", "HSE06+rVV10 single point in our DFT code, started from r²SCAN+rVV10's, with searches for lower electronic states, 2 runs (78 atoms): 1,589 to 1,826 s each on 16 vCPUs (AMD EPYC, Intel Xeon).", "single points in our DFT code, with searches for lower electronic states, by r²SCAN+rVV10 (77 atoms): 734 s on 16 vCPUs (Intel Xeon).", "HSE06+rVV10 single point in our DFT code, started from r²SCAN+rVV10's, with searches for lower electronic states, 2 runs (1 to 77 atoms): 18 to 68 s each on one H200.", "r²SCAN+rVV10 relaxation of the solid metal in our DFT code (2 atoms): 29 s on 8 vCPUs (AMD EPYC)."]}